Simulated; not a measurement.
{"formula": "HgAuO2", "space_group": "P-1", "property": "orbital make-up of the electronic states", "method": {"name": "r²SCAN, with Löwdin's projections of the states", "program": "our DFT code", "known_error": "In our tests on 61 crystals, our DFT code and VASP agreed within 0.05 eV on a centre and 1 point on a share nine times in ten, but another choice of orbitals often changes a share by 10 to 60% of itself, and typically moves a centre by 0.1 eV, or by 0.3 for an early metal's d and 0.7 for a metal's p."}, "notes": ["Our DFT code projects the states on free atoms' orbitals, made orthogonal by Löwdin's method, and our own script averages over energy, so counts and shares are approximate.", "A shell's centre is the mean energy of the middle 80% of its filled states, over all its element's atoms, and its marks are the means around their 10% and 90% points. Its count includes its share of the bonds, so a formally empty shell has one too.", "What a shell has below the lowest energy that is counted, as in the 2s bands of N, O and F, is left out, so its count can be short.", "Energies are from the valence-band top, and states are counted down to −12 eV, or −17 for Hg 5d. A shell may have gaps between its marks, so its centre is a mean and needn't be a level. Weight in a distant band can pull a mark far out, and the centre too.", "The shares of the highest filled and the lowest empty state are means over any states that are degenerate with them. Those within 0.3 eV can differ, since a flatter band nearby can outweigh that state.", "The rest of the states lies in shells that aren't named, such as most elements' outer s, or in no orbital, as between the atoms. Most metals' empty p shells aren't projected on, so their neighbours' counts and shares take in part of that weight.", "These states are calculated without spin–orbit coupling, which would split Au 5d and Hg 5d."], "caution": "The crystal's structure or ground state is in some doubt; see the notes after the results.", "structure": {"cell": {"a": 3.931, "b": 5.806, "c": 5.989, "alpha": 68.39, "beta": 73.15, "gamma": 90.28}, "sites": [["Hg", "2i", 0.2297, 0.7552, 0.4544], ["Au", "1a", 0, 0, 0], ["Au", "1e", 0.5, 0.5, 0], ["O", "2i", 0.2971, 0.2214, 0.3391], ["O", "2i", 0.3263, 0.3263, 0.8106]], "relaxed_in": "r²SCAN", "starting_structure": "a calculated one from the Alexandria database"}, "values": {"filled_shells": {"Hg 5d": {"electrons_per_atom": 9.8, "centre_eV": -5.89, "lower_mark_eV": -7.1, "upper_mark_eV": -3.7}, "Au 5d": {"electrons_per_atom": 9.1, "centre_eV": -3.43, "lower_mark_eV": -6.5, "upper_mark_eV": -1.3}, "O 2p": {"electrons_per_atom": 5.0, "centre_eV": -3.61, "lower_mark_eV": -7.1, "upper_mark_eV": -0.9}}, "shares_within_0.3_eV_of_the_valence_band_top_percent": {"O 2p": 60, "Au 5d": 23, "Hg 5d": 11, "the rest": 7}, "shares_within_0.3_eV_of_the_conduction_band_bottom_percent": {"O 2p": 37, "Au 5d": 28, "Hg 5d": 4, "the rest": 30}, "shares_of_the_highest_filled_state_percent": {"O 2p": 56, "Au 5d": 27, "Hg 5d": 10, "the rest": 7}, "shares_of_the_lowest_empty_state_percent": {"O 2p": 38, "Au 5d": 27, "Hg 5d": 6, "the rest": 29}}, "ground_state": {"method": "r²SCAN", "program": "our DFT code", "energy_above_hull_meV_per_atom": 55, "magnetic_order": "none"}, "notes_on_the_results": {"notes": ["The remaining notes are on the crystal's structure and ground state.", "In our tests on compounds of Rh, Ir, Pd, Pt or Au with oxygen or a halogen, so narrow a gap in r²SCAN was typically 45 to 65% narrower than HSE06's, which may itself be too wide."]}, "run_times": {"this_property": ["Our DFT code, r²SCAN single point with density of states (8 atoms, 288 k-points, 1,815-point k-mesh for the density of states): 37 s on 16 vCPUs (Intel Xeon)."]}}